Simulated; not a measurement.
{"formula": "TeO2", "space_group": "P4_12_12", "property": "a dopant's or impurity's charge states, levels and formation energy", "of": {"defect": "W on Te's site"}, "series": ["Guests on Te's site in TeO2 (P4_12_12)", "W on Te's site in different crystals"], "results": {"r²SCAN": {"method": {"name": "r²SCAN supercell at one k-point, searched from several starting structures in PBEsol, corrected for its size, and set against HSE06's band edges, with the energies of the states that are stable or nearly so from a larger supercell of 96 atoms", "program": "VASP 6.6.1 for the supercells and the alignment of the band edges, and our DFT code for the host's permittivities, gap in HSE06 and competing phases, with our own scripts for the search, the relaxations and the size correction", "known_error": "As it's run here, against 33 measured levels of 4d and 5d metals on a site (21 in Si or Ge), this method was 0.18 eV off on average, or 14% of the gap (35% at worst), and mostly too high, where guessing mid-gap is 26% off. Any that it didn't find in the gap (5) count as at its edge. That passed our mark. The tests of the method as it's run here weren't blind: the calculation, and our rules for which values count, were refined after results on those cases had been seen, though nothing was fitted to them. Formation energies were checked only for 8 interstitial 3d metals in Si, and were 0.43 eV (16%) from measured ones on average, and mostly too low.", "formation_energies": "They are VASP's, all lowered by 0.48 eV, which is our DFT code's difference from it on single points at a charge of 0, each with its own elements. That is because VASP's PAW files here are lighter. The codes' difference can change with the guest's valence and bonds, so at another charge most of that shift may not apply."}, "values": {"host_band_gap_in_HSE06_eV": 4.17, "stable_charges": [2, 0], "further_charges_may_be_stable": true, "transition_levels": [{"charges": "+2/0", "above_valence_band_eV": 2.04, "below_conduction_band_eV": 2.13}], "formation_energy_with_fermi_level_at_valence_band_top_eV": {"+2": -2.06, "+1": 0.08, "0": 2.02}, "formation_energy_with_fermi_level_in_mid_gap_eV": null, "growth_for_these_energies": {"favours_the_defect": "most", "chemical_potentials_from_elements_at_0_K_eV": {"W": -4.5, "Te": 0.0}, "in_equilibrium_with": ["elemental Te", "solid WO₃ from the Materials Project"]}, "capture_of_a_carrier": {"charge_before": 1, "captures": "hole", "zero_phonon_line_eV": 2.14, "relaxation_energy_eV": 1.4, "mean_phonon_energy_meV": null, "huang_rhys_factor": null, "classical_barrier_to_nonradiative_capture_eV": null, "emission_peak_if_radiative_eV": 0.74, "emission_width_at_300_K_eV": 0.67}}, "bader_charges": {"method": "Bader's partition of r²SCAN's density in our DFT code, on VASP's structures and spins, in units of e. They are usually much smaller than formal charges.", "by_the_cell's_charge": {"+2": {"guest": 3.01, "atom_that_it_replaces": 2.48, "nearest_neighbours": [{"element": "O", "count": 4, "mean_charge": -1.08, "in_the_perfect_crystal": -1.24}]}, "0": {"guest": 3.0, "atom_that_it_replaces": 2.48, "nearest_neighbours": [{"element": "O", "count": 5, "mean_charge": -1.13, "in_the_perfect_crystal": -1.24}]}}}, "second_code": {"method": "Our DFT code repeated the stable states in r²SCAN as single points on VASP's structures and spins, with its own PAW files and its own energies of the elements. It then searched each for a lower electronic state, with the spin free and the atoms held. The structures, the band edges, any change in a larger supercell and any hydrogen-like estimate are taken from the first calculation, so those aren't checked.", "levels_above_valence_band": {"(+2/0)": {"VASP_eV": 2.04, "dft_eV": 2.07, "difference_as_percent_of_the_gap": 0.6}}, "search_by_charge": {"+2": "It found no state more than 0.05 eV lower.", "0": "It found no state more than 0.05 eV lower."}}}, "HSE06": {"method": {"name": "HSE06 supercell at one k-point, with the atoms relaxed from where r²SCAN left them after a search in PBEsol, and corrected for its size, with r²SCAN's changes of energy in a larger supercell of 96 atoms", "program": "Our DFT code, after the semilocal runs in VASP 6.6.1, with our own scripts for the search, the relaxations and the size correction", "known_error": "As it's run here, against 33 measured levels of 4d and 5d metals on a site (21 in Si or Ge), this method was 0.12 eV off on average, or 10% of the gap (32% at worst), and mostly too high, where guessing mid-gap is 26% off. Any that it didn't find in the gap (6) count as at its edge. That passed our mark. The tests of the method as it's run here weren't blind: the calculation, and our rules for which values count, were refined after results on those cases had been seen, though nothing was fitted to them."}, "values": {"host_band_gap_eV": 4.2, "stable_charges": [2, 0], "further_charges_may_be_stable": true, "transition_levels": [{"charges": "+2/0", "above_valence_band_eV": 1.98, "below_conduction_band_eV": 2.22}]}}, "DD-RSH-CAM": {"method": {"name": "DD-RSH-CAM supercell at one k-point, with the atoms relaxed from where r²SCAN left them after a search in PBEsol, and corrected for its size, with r²SCAN's changes of energy in a larger supercell of 96 atoms", "program": "Our DFT code, after the semilocal runs in VASP 6.6.1, with our own scripts for the search, the relaxations and the size correction", "known_error": "As it's run here, against 31 measured levels of 4d and 5d metals on a site (21 in Si or Ge), this method was 0.17 eV off on average, or 13% of the gap (32% at worst), and mostly too high, where guessing mid-gap is 25% off. Any that it didn't find in the gap (6) count as at its edge. That passed our mark. It gave no value for 2 more. The tests of the method as it's run here weren't blind: the calculation, and our rules for which values count, were refined after results on those cases had been seen, though nothing was fitted to them."}, "values": {"host_band_gap_eV": 4.97, "stable_charges": [2, 0], "further_charges_may_be_stable": true, "transition_levels": [{"charges": "+2/0", "above_valence_band_eV": 2.33, "below_conduction_band_eV": 2.64}]}}}, "agreement": "The functionals r²SCAN, HSE06 and DD-RSH-CAM agree that this defect can turn positive (a donor level), and that it is stable at a charge of +2 and 0. A level counts here however deep it is, and needn't dope the crystal. Further charges may be stable in each. The one level that can be compared is (+2/0): r²SCAN, HSE06 and DD-RSH-CAM put it 49%, 47% and 47% of the way up their gaps, and differ by 2% of the gap. These results aren't independent: the hybrids start from r²SCAN's structures and spins, or from each other's, and try no other charge, and r²SCAN takes HSE06's band edges.", "explaining_quantities": {"about": "These are for the first supercell, and the charges that came out stable, except those whose energy is only an estimate. Each functional relaxes from the last one's structure, and stops once it's predicted to gain under 8 meV more (16 in r²SCAN, after its first step), so distances may be a few hundredths of an Å off its own minimum, or still the last one's. One k-point can split bonds that should be equal, by as much as 6% for a soft centre in a narrow gap, and so a splitting of that size doesn't show a real distortion. A guest's move off its site may be false too. Orbitals are Kohn–Sham ones at the supercell's one k-point, which misses the band edges, and count from that functional's own valence-band top with no correction for the cell's charge, so they aren't transition levels. The nearest atoms needn't all be bonded.", "host_band_edges_on_r²SCAN's_structure_with_the_mean_potentials_aligned": {"r²SCAN": {"valence_band_top_eV": 0.0, "conduction_band_bottom_eV": 3.41}, "HSE06": {"valence_band_top_eV": -0.56, "conduction_band_bottom_eV": 3.61}}, "host_static_permittivity_in_r²SCAN_principal_values": [19.5, 19.5, 24.2], "r²SCAN": {"moments_and_shares": "within VASP's atomic spheres", "nearest_atoms_of_the_replaced_atom_Å": {"O": [1.88, 1.88, 2.12, 2.12]}, "by_charge": {"+2": {"nearest_atoms_Å": {"O": [1.74, 1.74, 1.9, 1.9]}, "guest_off_its_site_Å": 0.12, "largest_move_of_a_host_atom_Å": 0.51, "the_cell's_moment_μB": 0, "highest_filled_orbital": {"eV": 0.01, "percent_on_the_guest": 0}, "lowest_empty_orbital": {"eV": 2.57, "percent_on_the_guest": 65}}, "0": {"nearest_atoms_Å": {"O": [1.73, 1.82, 1.82, 2.0, 2.02]}, "guest_off_its_site_Å": 0.17, "largest_move_of_a_host_atom_Å": 2.13, "the_cell's_moment_μB": 0, "highest_filled_orbital": {"eV": 1.02, "percent_on_the_guest": 1}, "lowest_empty_orbital": {"eV": 2.99, "percent_on_the_guest": 60}}}}, "HSE06": {"moments_and_shares": "Hirshfeld's and Voronoi's, in our DFT code", "nearest_atoms_of_the_replaced_atom_Å": {"O": [1.87, 1.87, 2.11, 2.11]}, "by_charge": {"+2": {"nearest_atoms_Å": {"O": [1.71, 1.72, 1.88, 1.88]}, "guest_off_its_site_Å": 0.12, "largest_move_of_a_host_atom_Å": 0.52, "the_cell's_moment_μB": 0, "highest_filled_orbital": {"eV": 0.03, "percent_on_the_guest": 0}, "lowest_empty_orbital": {"eV": 3.63, "percent_on_the_guest": 48}}, "0": {"nearest_atoms_Å": {"O": [1.72, 1.8, 1.8, 1.99, 2.01]}, "guest_off_its_site_Å": 0.16, "largest_move_of_a_host_atom_Å": 2.15, "the_cell's_moment_μB": 0, "highest_filled_orbital": {"eV": 1.17, "percent_on_the_guest": 0}, "lowest_empty_orbital": {"eV": 3.97, "percent_on_the_guest": 16}}}}, "DD-RSH-CAM": {"moments_and_shares": "Hirshfeld's and Voronoi's, in our DFT code", "nearest_atoms_of_the_replaced_atom_Å": {"O": [1.85, 1.85, 2.09, 2.09]}, "by_charge": {"+2": {"nearest_atoms_Å": {"O": [1.7, 1.7, 1.87, 1.87]}, "guest_off_its_site_Å": 0.11, "largest_move_of_a_host_atom_Å": 0.55, "the_cell's_moment_μB": 0, "highest_filled_orbital": {"eV": 0.01, "percent_on_the_guest": 0}, "lowest_empty_orbital": {"eV": 4.35, "percent_on_the_guest": 48}}, "0": {"nearest_atoms_Å": {"O": [1.71, 1.79, 1.79, 1.99, 2.01]}, "guest_off_its_site_Å": 0.13, "largest_move_of_a_host_atom_Å": 2.18, "the_cell's_moment_μB": 0, "highest_filled_orbital": {"eV": 1.26, "percent_on_the_guest": 0}, "lowest_empty_orbital": {"eV": 4.75, "percent_on_the_guest": 23}}}}}, "structure": {"host": {"relaxed_in": "r²SCAN", "relaxed_by": "our DFT code", "cell": {"a": 4.844, "c": 7.703}, "sites": [["Te", "4a", 0.0299, 0.0299, 0], ["O", "8b", 0.1388, 0.2619, 0.1841]], "starting_structure": "a measured one from the Crystallography Open Database"}, "defect_in_r²SCAN": {"supercell_vectors_Å": [[-9.689, 0.0, 0.0], [0.0, -9.689, 0.0], [-4.844, -4.844, 7.703]], "the_16_nearest_atoms_from_the_guest_by_charge_Å": {"+2": [["O", 1.07, 0.5, -1.28], ["O", 0.49, 1.05, 1.3], ["O", -1.51, 1.02, -0.53], ["O", 1.01, -1.51, 0.55], ["O", -0.78, -1.34, -2.17], ["O", -1.36, -0.78, 2.22], ["O", -1.4, -3.38, -0.42], ["O", -3.38, -1.4, 0.46], ["Te", -2.57, 1.92, -1.91], ["Te", -0.29, -0.35, -3.72], ["Te", 1.92, -2.57, 1.94], ["Te", -0.36, -0.29, 3.75], ["O", 1.59, 3.51, 0.58], ["O", 3.51, 1.59, -0.54], ["Te", 2.49, 2.23, -1.99], ["Te", 2.22, 2.49, 2.03]], "0": [["O", -1.32, -1.12, -0.02], ["O", 0.35, 0.9, 1.55], ["O", 0.9, 0.26, -1.57], ["O", 1.38, -1.36, 0.48], ["O", -1.24, 1.51, -0.51], ["O", -1.78, -0.76, 2.59], ["O", -0.89, -1.79, -2.68], ["Te", -2.48, 1.93, -1.89], ["O", 1.48, 3.31, 0.55], ["Te", 1.92, -2.55, 1.86], ["Te", 2.39, 1.99, -2.01], ["Te", 2.12, 2.32, 2.0], ["O", 3.45, 1.36, -0.58], ["O", -3.66, 0.29, -1.23], ["O", 0.78, -2.0, 3.25], ["Te", -0.46, -0.36, 3.85]]}}}, "notes": {"on all the methods": ["Charges from +2 to 0 were calculated, in a supercell of 48 atoms whose images lie 9.7 Å apart. There, at one mean-value k-point, away from Γ, VASP relaxed 51 defect structures with PBEsol, and then, with r²SCAN, the best at each charge that the defect held. A relaxation stops, often at its first step in the second functional, once it is predicted to gain under 4 meV more in the first or 8 meV in the second (16 after its first step), and that gain is counted. One that runs out of steps may have up to 50 meV left. The size correction (after Kumagai and Oba) uses a static permittivity of 19 to 24 by axis. Of the structures in PBEsol, 36 began from random distortions, at charges of +2, +1 and 0. Where PBEsol left other forms near the best there, the lowest few were relaxed in r²SCAN too. Last, two in PBEsol began from the best structure of a nearby charge. That stage, with its finds carried to nearby charges, lowered the first supercell's own state by 0.19 eV at +1 and 0.46 eV at 0. Since the first supercell's size can decide between close structures, four more of them, at charges of +2 and 0, were relaxed in r²SCAN in a larger one too. No clearly lower state came of that.", "Only the nearest neighbours are listed, so longer bonds may be left out.", "Every value leaves out spin–orbit coupling, which in r²SCAN narrows the host's gap by 0.09 eV (3%). It is strong in the 5d shell of W, so any level or spin that involves that shell is less sure.", "The host was relaxed with its symmetry kept. On a coarser k-mesh that both codes took, VASP's gap with the supercell's PAW files differs from our DFT code's in HSE06 by +0.014 eV (+0.3%), and in DD-RSH-CAM by −0.061 eV (−1.2%). The conduction-band bottom is set by our DFT code's gap, so depths below it from VASP's cells would change by as much against VASP's own.", "DD-RSH-CAM's share of exact exchange comes from the electronic permittivity in r²SCAN, and wasn't made self-consistent. Fitted to the screening in the random-phase approximation on r²SCAN's bands, its inverse range is 1.34 Å⁻¹.", "The search can still miss a lower structure. In 91 settled defects of a random sample, twelve further random starting structures at each charge that they held lowered the least energy at some Fermi level by over 0.1 eV in 11, in r²SCAN's first supercell. The median of those falls was 0.4 eV (17% of the gap), and the largest 1.9 eV. Counting unstable charges too, 27 of 424 states fell by over 0.1 eV. This record's values include no such further random structures.", "At a charge of +1 and 0, the stage with random starts replaced the search's earlier state, for a gain of under 0.5 eV. That earlier state may not have gone on to any larger supercell or hybrid, where it could be the lower. ", "To scale any error here, 0.1 eV is 2.4% of this crystal's gap in HSE06. The tests and other runs of ours that the methods' notes cite mostly used earlier builds of the programs."], "on r²SCAN": ["Aligned by the mean electrostatic potential, HSE06's valence-band top lies 0.56 eV below r²SCAN's, and its conduction-band bottom 0.20 eV above r²SCAN's, whose gap is 3.41 eV with the supercell's settings. Unless it is said below, a deep level stays put while those edges move, so its depth changes by that edge's shift.", "With r²SCAN, VASP also relaxed the states that are stable or nearly so in a larger supercell, of 96 atoms whose images lie 12.4 Å apart, and corrected them likewise. That changed their energies by −0.02 eV at +2, −0.07 eV at +1 and −0.15 eV at 0. The results include those changes, while the structures and the relaxation that follows a capture are the first cell's. Any other charge takes the change of the nearest one that was repeated. Counting from the valence-band top, the first cell alone gave (+2/0) at 2.11 eV. A still larger cell might move the formation energy by up to as much again, either way.", "The level (+2/0) takes more than one electron at once (negative U), and there the charge +1 lies 0.10 eV higher.", "At a charge of +2, it has 4 O at 1.74 to 1.90 Å, where Te had 4 O at 1.88 to 2.13 Å. At a charge of 0, it has 5 O at 1.73 to 2.02 Å, where Te had 4 O at 1.88 to 2.13 Å, and one O atom has moved 2.1 Å towards the defect's site.", "At a charge of +1 the defect can capture a hole from the valence-band top, which frees 2.14 eV. The atoms then rearrange, by 11.8 amu^½ Å in mass-weighted distance, and give 1.40 eV to phonons, so the emission peaks at 0.74 eV. Of that relaxation, 0.16 eV is the correction for the cell's size, mostly for the ions' polarisation beyond it. The motion and its forces are only those within the cell. An atom moves by 1.5 Å or more, even to the nearest copy of the final structure. Any error in HSE06's gap passes into these energies. This capture is at the level (+2/+1), 2.14 eV above the valence-band top and 2.02 eV below the conduction-band bottom. That isn't among the levels above, since the state at a charge of +1 misses being stable by 0.10 eV where it comes nearest. In that state, with one unpaired electron and 60% of the atoms' spin on one Te, it has 5 O at 1.74 to 2.03 Å, where Te had 4 O at 1.88 to 2.13 Å, and one O atom has moved 2.1 Å towards the defect's site. One pair of parabolas doesn't describe so long a move, so the phonons' energy, the Huang–Rhys factor and the barrier can't be trusted. This isn't the light of a transition within W's own d or f shells, which wasn't calculated. The hole is taken from its band's edge, though by this method it first traps itself in this crystal, by 0.35 eV, which would lower the zero-phonon line by as much. In our tests of an earlier version of this method in GaN, emission peaks were 0.15 to 0.9 eV too low, or 4 to 26% of its gap.", "Where W has a partly filled d or f shell, its levels are less sure, since r²SCAN misplaces such a shell. The search stops at a charge of 0, though the defect may have room for more electrons. So a level may be missing, and the formation energy too high where the Fermi level is high.", "These numbers aren't settled, and are only for information. In mid-gap the formation energy came out at 2.02 eV.", "O₂ is taken as no richer than at 1000 K and 1 bar, and all else is at 0 K. With the Fermi level less than 1.03 eV above the valence-band top its energy is below zero, so it would form until it had pushed the Fermi level back.", "HSE06 often makes so wide a gap too narrow, by a few tenths of an eV or, in the widest, by over 2 eV, so levels may lie further from one edge or both than is given, and one just inside the true gap may be missed. The edges' error also passes into the formation energies of charged states, and of those with a shallow or localised carrier.", "The chemical potentials rest on energies at 0 K in r²SCAN, by our DFT code, of the elements, the host and any competing phases, each relaxed within its symmetry and searched for lower magnetic states in small cells. Those phases were picked from lists of known and predicted crystals by earlier calculations and learned potentials' estimates, so one may have been missed. Unmeasured cells that seem to be only the host with a little of the guest weren't counted."], "on HSE06": ["Our DFT code then relaxed the perfect cell and three of the defect's structures in HSE06, on the same lattice. The perfect cell's atoms moved by up to 0.02 Å, which gained 0.09 eV, and the defect's structures were given the same moves beforehand. The valence-band top and the gap of 4.20 eV are HSE06's by our DFT code for the crystal's own cell, whose atoms were relaxed likewise, but on a k-mesh and with its symmetry kept. That widened the gap by 0.03 eV.", "At each structure's end our DFT code searched for a lower electronic state, with the net spin free. The atoms were held in that search, so it can miss a state that is lower only once they have moved. For the states that count it found none more than 0.03 eV lower.", "With r²SCAN, VASP also relaxed the states that are stable or nearly so in a larger supercell, of 96 atoms whose images lie 12.4 Å apart, and corrected them likewise. That changed their energies by −0.02 eV at +2, −0.07 eV at +1 and −0.15 eV at 0. HSE06 wasn't run in that cell, and its energies at those charges are given the same changes. Any other charge takes the change of the nearest one that was repeated.", "As the Fermi level rises through the gap, the defect's charge goes from +2 to 0. (+2/0) lies 1.98 eV above the valence-band top and 2.22 eV below the conduction-band bottom. It takes more than one electron at once (negative U), and there the charge +1 lies 0.13 eV higher. No negative state was found to be stable in the gap.", "Counting from the valence-band top, the study from r²SCAN's energies, in HSE06's gap of 4.17 eV on r²SCAN's structure, has (+2/0) at 2.04 eV.", "At a charge of +2, it has 4 O at 1.71 to 1.88 Å, where Te had 4 O at 1.87 to 2.12 Å. At a charge of 0, it has 5 O at 1.72 to 2.01 Å, where Te had 4 O at 1.87 to 2.12 Å, and one O atom has moved 2.2 Å towards the defect's site.", "The defect's own relaxation in HSE06 gained 0.03 eV at +2, 0.07 eV at +1 and 0.07 eV at 0.", "The following capture's numbers are only for information, and aren't settled, since one of its two states isn't counted as stable. At a charge of +1 the defect can capture a hole from the valence-band top, which frees 2.11 eV. The atoms then rearrange, by 12.0 amu^½ Å in mass-weighted distance, and give 1.62 eV to phonons, so the emission peaks at 0.48 eV. Of that relaxation, 0.14 eV is the correction for the cell's size, mostly for the ions' polarisation beyond it. The motion and its forces are only those within the cell. An atom moves by 1.5 Å or more, even to the nearest copy of the final structure. By the forces that set off that motion, the phonons' mean energy is 34 meV, and so the Huang–Rhys factor is 47. That makes the band 0.56 eV wide at half its height in the cold, and 0.73 eV at 300 K. The two states' parabolas cross 0.04 eV up, which is the classical barrier to capture without light. Any error in HSE06's gap passes into these energies. This capture is at the level (+2/+1), 2.11 eV above the valence-band top and 2.09 eV below the conduction-band bottom. That isn't among the levels above, since the state at a charge of +1 misses being stable by 0.13 eV where it comes nearest. In that state, with one unpaired electron and 64% of the atoms' spin on one Te, it has 5 O at 1.72 to 2.02 Å, where Te had 4 O at 1.87 to 2.12 Å, and one O atom has moved 2.1 Å towards the defect's site.", "Where W has a partly filled d or f shell, its levels are less sure, since its starting structures and spins come from semilocal functionals, and a hybrid too can misplace such a shell. The search stops at a charge of 0, though the defect may have room for more electrons. So a level may be missing where the Fermi level is high.", "HSE06 often makes so wide a gap too narrow, by a few tenths of an eV or, in the widest, by over 2 eV, so levels may lie further from one edge or both than is given, and one just inside the true gap may be missed."], "on DD-RSH-CAM": ["Our DFT code then relaxed the perfect cell and three of the defect's structures in DD-RSH-CAM, on the same lattice. The perfect cell's atoms moved by up to 0.05 Å, which gained 0.74 eV, and the defect's structures were given the same moves beforehand. The valence-band top and the gap of 4.97 eV are DD-RSH-CAM's by our DFT code for the crystal's own cell, whose atoms were relaxed likewise, but on a k-mesh and with its symmetry kept. That widened the gap by 0.08 eV. DD-RSH-CAM's share of exact exchange falls from 100% at short range to 20% at long range, which is the inverse of the crystal's electronic permittivity, and is half way between at 0.4 Å.", "At each structure's end our DFT code searched for a lower electronic state, with the net spin free. The atoms were held in that search, so it can miss a state that is lower only once they have moved. For the states that count it found none more than 0.03 eV lower.", "With r²SCAN, VASP also relaxed the states that are stable or nearly so in a larger supercell, of 96 atoms whose images lie 12.4 Å apart, and corrected them likewise. That changed their energies by −0.02 eV at +2, −0.07 eV at +1 and −0.15 eV at 0. DD-RSH-CAM wasn't run in that cell, and its energies at those charges are given the same changes. Any other charge takes the change of the nearest one that was repeated.", "As the Fermi level rises through the gap, the defect's charge goes from +2 to 0. (+2/0) lies 2.33 eV above the valence-band top and 2.64 eV below the conduction-band bottom. It takes more than one electron at once, but there the charge +1 lies 0.09 eV higher, so near that a negative U isn't shown. No negative state was found to be stable in the gap.", "Counting from the valence-band top, the study from r²SCAN's energies, in HSE06's gap of 4.2 eV, has (+2/0) at 2.04 eV. That puts (+2/0) 2.13 eV below HSE06's conduction-band bottom.", "At a charge of +2, it has 4 O at 1.70 to 1.87 Å, where Te had 4 O at 1.85 to 2.10 Å. At a charge of 0, it has 5 O at 1.71 to 2.01 Å, where Te had 4 O at 1.85 to 2.10 Å, and one O atom has moved 2.2 Å towards the defect's site.", "The defect's own relaxation in DD-RSH-CAM gained 0.07 eV at +2, 0.22 eV at +1 and 0.23 eV at 0.", "The following capture's numbers are only for information, and aren't settled, since one of its two states isn't counted as stable. At a charge of +2 the defect can capture an electron from the conduction-band bottom, which frees 2.55 eV. The atoms then rearrange, by 12.0 amu^½ Å in mass-weighted distance, and give 1.41 eV to phonons, so the emission peaks at 1.14 eV. Of that relaxation, 0.32 eV is the correction for the cell's size, mostly for the ions' polarisation beyond it. The motion and its forces are only those within the cell. An atom moves by 1.5 Å or more, even to the nearest copy of the final structure. Any error in DD-RSH-CAM's gap passes into these energies. So this capture's relaxation probably includes a step from one well to another, which one pair of parabolas doesn't describe, and no phonon energy, Huang–Rhys factor, barrier or width is given. This capture is at the level (+2/+1), 2.42 eV above the valence-band top and 2.55 eV below the conduction-band bottom. That isn't among the levels above, since the state at a charge of +1 misses being stable by 0.09 eV where it comes nearest. In that state, with one unpaired electron and 65% of the atoms' spin on one Te, it has 5 O at 1.70 to 2.01 Å, where Te had 4 O at 1.85 to 2.10 Å, and one O atom has moved 2.1 Å towards the defect's site.", "Where W has a partly filled d or f shell, its levels are less sure, since its starting structures and spins come from semilocal functionals, and a hybrid too can misplace such a shell. The search stops at a charge of 0, though the defect may have room for more electrons. So a level may be missing where the Fermi level is high.", "In our tests on oxides of Zn, Cd or main-group metals, DD-RSH-CAM's gap was usually wider than the measured one, in nine of them by 0.7 eV on average. So this gap may be too wide, and levels may lie nearer one edge or both than is given."]}, "run_times": ["HSE06 single point, with a search for lower states, in our DFT code, 2 runs (48 atoms): 126 to 151 s each on 8 vCPUs (AMD EPYC, Intel Xeon).", "HSE06 relaxation, with a search for lower states, in our DFT code, 4 runs (48 atoms): 140 to 978 s each on 8 vCPUs (AMD EPYC, Intel Xeon).", "HSE06 band edges of the host in our DFT code (12 atoms): 13 s on 16 vCPUs (AMD EPYC).", "HSE06 relaxation of the host's own cell in our DFT code (12 atoms): 64 s on 8 vCPUs (Intel Xeon).", "HSE06 band edges of the host in our DFT code (12 atoms): 73 s on 8 vCPUs (Intel Xeon).", "DD-RSH-CAM single point, with a search for lower states, in our DFT code, 2 runs (48 atoms): 201 to 639 s each on 8 vCPUs (AMD EPYC, Intel Xeon).", "DD-RSH-CAM relaxation, with a search for lower states, in our DFT code, 5 runs (48 atoms): 189 to 1,126 s each on 8 vCPUs (AMD EPYC, Intel Xeon).", "DD-RSH-CAM band edges of the host in our DFT code (12 atoms): 32 s on 16 vCPUs (AMD EPYC).", "DD-RSH-CAM relaxation of the host's own cell in our DFT code (12 atoms): 380 s on 8 vCPUs (Intel Xeon).", "DD-RSH-CAM band edges of the host in our DFT code (12 atoms): 66 s on 8 vCPUs (AMD EPYC).", "HSE06 single point of a reference in our DFT code, 2 runs (1 to 3 atoms): 19 to 43 s each on 8 vCPUs (AMD EPYC).", "r²SCAN single point, with a search for lower states, in our DFT code, 3 runs (48 atoms): 40 to 90 s each on 8 vCPUs (Intel Xeon).", "r²SCAN single point of a reference in our DFT code, 2 runs (1 to 3 atoms): 4 to 10 s each on 8 vCPUs (AMD EPYC)."]}